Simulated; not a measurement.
{"formula": "H2Te", "space_group": "P2_1/m", "property": "electric field gradients and quadrupole couplings", "method": {"name": "r²SCAN+rVV10", "program": "dft", "known_error": "In our tests on 74 crystals, 83 quadrupole couplings of various elements lay typically 10% from the measured ones, and within 25% four times in five, though small ones can be far off."}, "notes": ["The gradients are for atoms at rest. Vzz is the tensor's principal value of largest size. A coupling is the size of eQVzz/h, for the isotope's tabulated quadrupole moment Q (Stone, IAEA, INDC(NDS)-0833, 2021). A site's number counts its element's sites in the structure's order.", "Spin–orbit coupling is left out, which can move the gradients at and beside Te. In our tests it moved some heavy elements' by next to nothing, and Bi's in Bi₂Se₃ by over half.", "Our tests had no ²H."], "caution": "Some of these results are doubtful; see the notes after them.", "structure": {"cell": {"a": 3.11, "b": 5.395, "c": 6.882, "beta": 91.54}, "sites": [["H", "2e", 0.0671, 0.25, 0.1283], ["H", "2e", 0.9132, 0.25, 0.0432], ["Te", "2e", 0.5034, 0.25, 0.5819]], "relaxed_in": "r²SCAN+rVV10", "starting_structure": "a calculated one from the Alexandria database"}, "values": {"sites": {"H1": {"Vzz_1e21_V_per_m2": 3.22, "asymmetry": 0.0, "Vzz_axis": "towards a neighbouring H", "isotope": "2H", "quadrupole_coupling_size_MHz": 0.222, "highest_NQR_line_MHz": 0.167}, "H2": {"Vzz_1e21_V_per_m2": 3.21, "asymmetry": 0.0, "Vzz_axis": "towards a neighbouring H", "isotope": "2H", "quadrupole_coupling_size_MHz": 0.222, "highest_NQR_line_MHz": 0.166}, "Te": {"Vzz_1e21_V_per_m2": -61.5, "asymmetry": 0.37}}}, "ground_state": {"method": "r²SCAN+rVV10", "program": "dft", "energy_above_hull_meV_per_atom": 62, "magnetic_order": "none"}, "notes_on_the_results": {"notes": ["At Te, a coarser mesh of k-points may change the gradient by up to a quarter, or by 0.04 × 10²¹ V/m² where it is small."]}, "run_times": {"this_property": ["r²SCAN+rVV10 single point with electric field gradients, 2 runs (6 atoms): 5 s (1,600 k-points) and 15 s (3,360 k-points) on 16 vCPUs."]}}